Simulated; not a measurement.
{"formula": "SrCuSb", "space_group": "P6_3/mmc", "property": "point defect", "of": {"defect": "Sr vacancy"}, "method": {"name": "HSE06 supercell at one k-point, with the atoms held where r²SCAN+rVV10 left them after a search in PBEsol, and corrected for its size", "program": "VASP 6.6.1, with our DFT code for the band gap and the permittivities, and pydefect 0.10.1 for the correction", "known_error": "This sort of defect wasn't checked systematically, but donors' levels deeper than 0.1 eV were 0.3 eV from measured ones on average, and anion vacancies' 0.5 eV; those tests had no host whose gap r²SCAN closes."}, "notes": ["At a charge of 0 or above, the vacancy's holes can bond the anions around it in many ways. So further starting structures brought those anions together, or moved one towards the empty site. The most promising new structures, if any, were also relaxed in r²SCAN+rVV10, and count where it finds them clearly lower. A still lower one isn't ruled out.", "A shallow level's depth isn't the hybrid's own, since the model takes its mass and permittivity from the study in r²SCAN."], "caution": "Some of these results are doubtful; see the notes after them.", "values": {"host_band_gap_eV": 0.4, "stable_charges": [0, -1, -2], "transition_levels": [{"charges": "0/-1", "above_valence_band_eV": 0.0, "below_conduction_band_eV": 0.4, "kind": "shallow acceptor"}, {"charges": "-1/-2", "above_valence_band_eV": 0.03, "below_conduction_band_eV": 0.37, "kind": "shallow acceptor"}]}, "structure": {"cell": {"a": 4.494, "c": 8.806}, "sites": [["Sr", "2a", 0, 0, 0], ["Cu", "2c", "1/3", "2/3", 0.25], ["Sb", "2d", "1/3", "2/3", 0.75]], "relaxed_in": "r²SCAN+rVV10", "starting_structure": "a calculated one from the Materials Project"}, "ground_state": {"method": "r²SCAN+rVV10", "program": "our DFT code", "energy_above_hull_meV_per_atom": 0, "magnetic_order": "none"}, "notes_on_the_results": {"notes": ["Charges from +2 to −2 were calculated, in a supercell of 48 atoms whose images lie 11.8 Å apart. There, at one mean-value k-point, away from Γ, VASP relaxed eight defect structures with PBEsol, and then, with r²SCAN+rVV10, the best at each charge that the defect held. A relaxation stops, often at its first step in the second functional, once it is predicted to gain under 4 meV more in the first or 8 meV in the second, and that gain is counted. One that runs out of steps may have up to 50 meV left. The size correction (after Kumagai and Oba) uses a static permittivity of 16.2 to 18.4 by axis. That permittivity may not be converged.", "VASP then ran HSE06 on two of the defect's structures and on the perfect cell, with the atoms held. Those are the states that were stable in r²SCAN or might become so, and the hybrid hasn't tested any other charge. The valence-band top is the perfect cell's highest level, moved by r²SCAN's step from its k-point to the true top, and the gap of 0.4 eV is HSE06's by our DFT code. Spin–orbit coupling is left out, and may narrow that gap by up to a few tenths of an eV.", "As the Fermi level rises through the gap, the defect's charge goes from 0 to −1, then −2. (0/−1) is shallow: no deeper state of its hole was found, and a hydrogen-like model with a calculated band mass of 0.18 free-electron masses binds it by under 0.01 eV. (−1/−2) is shallow: no deeper state of its hole was found, and a hydrogen-like model with a calculated band mass of 0.18 free-electron masses binds it by roughly 0.032 eV. No positive state was found to be stable in the gap.", "Counting from the valence-band top, the study from r²SCAN+rVV10's energies, in the same gap, has (0/−1) shallow, under 0.01 eV from the valence-band top by a hydrogen-like model; (−1/−2) shallow, about 0.032 eV from the valence-band top by a hydrogen-like model.", "At a charge of −2, its 6 nearest Cu (at first 3.40 Å away) move by under 0.05 Å on average, and its 6 nearest Sb (at first 3.40 Å away) move by under 0.05 Å on average.", "In HSE06 some of the charge is in a band at a charge of −1, so that state is left out.", "These further numbers aren't settled. A state at a charge of −1 isn't counted, since some of the charge is in a band. If it is counted, then by HSE06's own states, at −1 and −2, (−1/−2) lies 0.16 eV inside the valence band. The energy of so spread a hole depends on the cell. At its one k-point, the perfect crystal's highest filled level lies 0.59 eV below the valence-band top, and the hole gains up to 0.11 eV by exchange with itself.", "With so narrow a gap in r²SCAN the bands are far from parabolic, so the band mass is rough, and so is a shallow level's depth.", "In r²SCAN+rVV10 the crystal's bands meet or nearly do, so its step to the valence-band top is rough.", "The remaining notes are on the crystal's structure and ground state.", "In r²SCAN+rVV10, a gap as narrow as this crystal's is often half the real one, or less.", "Spin–orbit coupling takes the ground state's density of states at the Fermi level from 0.00 to 0.09 per eV per atom."]}, "run_times": {"this_property": ["Our DFT code, r²SCAN single point, 2 runs (6 atoms): 6 s (75 k-points) and 8 s (405 k-points) on 4 vCPUs (AMD EPYC).", "Our DFT code, r²SCAN single point with band energies, 4 runs (6 atoms, 196 k-points): from 8 s (bands at 12 k-points) to 12 s (bands at 77 k-points) on 4 vCPUs (AMD EPYC), summing to 36 s.", "Our DFT code, HSE06 single point with band energies, 2 runs (6 atoms, 108 k-points): 23 s (bands at 1 k-point) and 45 s (bands at 3 k-points) on 16 vCPUs (AMD EPYC).", "Our DFT code, r²SCAN DFPT Γ-point phonons, permittivity and Born charges with their ground state (6 atoms, 405 k-points, 1,372-point k-mesh for the density and further k-points of its own for the field's response): 2.2 min on 16 vCPUs (AMD EPYC).", "pydefect, finite-size charge corrections, 7 runs: 2 to 3 s each on 4 vCPUs, summing to 17 s.", "Its runs, timed or not, include those on the perfect crystal, and the semilocal search for the defect's structures."]}}